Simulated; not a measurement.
{"formula": "BaAl2Si3O4N4", "space_group": "Cmc2_1", "property": "surface energy and band edges", "of": {"face": "(0 2 1)", "terminations": ["O, with Ba at 0.65 Å beneath it as cut", "Al, with Al at 0.86 Å beneath it as cut"]}, "method": {"name": "r²SCAN on a slab", "program": "dft"}, "notes": ["The cut isn't flat, but goes round some atoms.", "The slab's two sides differ, so its energy and stress are their means, and any pair of numbers is in the order of the terminations.", "The slab is bare and stoichiometric. A learned potential (PET-OMat) chose its cut.", "The remaining notes are on the crystal's structure and ground state.", "The gap in r²SCAN is typically 20 to 30% too narrow, by our tests."], "caution": "Some of these results are doubtful; see the notes after them.", "structure": {"cell": {"a": 5.729, "b": 13.524, "c": 9.508}, "sites": [["Ba", "4a", 0, 0.0165, 0], ["Al", "4a", 0, 0.2873, 0.0377], ["Al", "4a", 0, 0.4736, 0.2541], ["Si", "4a", 0, 0.298, 0.4853], ["Si", "8b", 0.2445, 0.3265, 0.7606], ["O", "4a", 0, 0.4068, 0.4104], ["O", "4a", 0, 0.4068, 0.1016], ["O", "8b", 0.2494, 0.0502, 0.2592], ["N", "4a", 0, 0.2081, 0.35], ["N", "4a", 0, 0.2874, 0.8446], ["N", "8b", 0.246, 0.2893, 0.5881]], "relaxed_in": "r²SCAN", "starting_structure": "a calculated one from the Open Quantum Materials Database", "slab": {"atoms": 84, "thickness_A": 16.5, "surface_cell": {"a": 5.73, "b": 12.01, "gamma": 76.2}}}, "values": {"mean_surface_energy_J_per_m2": null, "ionisation_energy_eV": null, "electron_affinity_eV": null}, "ground_state": {"method": "r²SCAN", "program": "dft", "energy_above_hull_meV_per_atom": 0, "magnetic_order": "none"}, "notes_on_the_results": {"notes": ["As cut, the slab has an electric field inside, from a polar cut or from charge that passes between its sides, and it wasn't relaxed. Another termination of this face needn't have one. Such a field tilts a slab's levels, and makes its energy depend on its thickness. So its figures are unreliable, and none is given as a value.", "The cut breaks 3.0 Al–N (1.85 Å), 3.0 Al–O (1.73 to 1.74 Å), 3.0 Ba–O (2.85 Å), 1.5 Ba–N (3.36 Å) and 1.5 Si–N (1.77 Å) bonds per nm², for the two new faces together."], "on_the_method": {"known_error": "None applies, since it gives no value."}}, "run_times": {"this_property": ["The learned potential PET-OMat, first guess at the structure, which DFT may not use (28 atoms): 23 s on 4 vCPUs (Intel Xeon).", "The learned potential PET-OMat, screening and relaxations of candidate slabs, 4 runs: from 3.4 min (at most 128 atoms, 1 face) to 14 min (at most 128 atoms, 12 faces) on 16 vCPUs, summing to 32 min.", "r²SCAN relaxation in a fixed cell, 7 runs (cell with vacuum): from 41 s (56 atoms, 6 k-points, 6 steps) to 13 min (168 atoms, 12 k-points, 7 steps) on 16 vCPUs (Intel Xeon), summing to 27 min.", "r²SCAN single point, 16 runs: from 14 s (56 atoms, 20 k-points) to 12 min (168 atoms, 25 k-points, cell with vacuum) on 16 vCPUs, summing to 43 min.", "r²SCAN single point, 3 runs (28 atoms): from 13 s (45 k-points) to 15 s (42 k-points) on 4 vCPUs (AMD EPYC), summing to 43 s.", "r²SCAN single point with band energies, 3 runs (cell with vacuum): from 46 s (84 atoms, 9 k-points, bands at 14 k-points) to 22 min (168 atoms, 25 k-points, bands at 14 k-points) on 16 vCPUs, summing to 26 min.", "r²SCAN single point with band energies, 2 runs (28 atoms, bands at 1 k-point): 10 s (32 k-points) and 11 s (24 k-points) on 4 vCPUs (AMD EPYC).", "HSE06 single point with band energies (28 atoms, 24 k-points, bands at 1 k-point): 31 s on 16 vCPUs (Intel Xeon).", "HSE06 single point, 3 runs (4 k-points, cell with vacuum): from 95 s (56 atoms) to 6.8 min (112 atoms) on 16 vCPUs (Intel Xeon), summing to 12 min.", "Together these used 38 vCPU-hours.", "These runs were for 4 cuts of its faces together."]}}